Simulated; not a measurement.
{"formula": "LaRh5SnP2", "space_group": "P4/mmm", "property": "optical response and colour of a metal", "method": {"name": "r²SCAN", "program": "dft", "known_error": "In our tests on 21 metals, its reflectance near 633 nm missed the measured one by 4 percentage points in the median, but by 19 to 28 in copper, TiN and AuAl₂, and in an earlier test by 38 in VN."}, "notes": ["The spectrum is that of independent particles, without local fields or spin–orbit coupling. The free electrons' damping isn't calculated, but taken as 0.1 eV. The transitions between bands are smeared by 0.1 eV, and their lifetimes, which would smooth peaks and dips, are left out.", "A reflectance is a flat surface's at normal incidence, and the colour is that of its mirror reflection in daylight. They and ε are means over polarisations. The film is free-standing and has that mean ε, and the sunlight is AM1.5G. The sphere is far smaller than the wavelength, and a value for a range is a mean over photon energy. The dip is the lowest clear local minimum from 390 to 750 nm, and its place is only rough.", "r²SCAN misplaces the f levels of La, so the transitions from or to them are unreliable.", "The lowest plasmon is taken as the first energy at which ε₁ rises through zero with an ε₂ under 2, or under 5 if that zero is sharp. The strongest peak of energy loss can lie far higher."], "structure": {"cell": {"a": 4.066, "c": 10}, "sites": [["La", "1a", 0, 0, 0], ["Rh", "1c", 0.5, 0.5, 0], ["Rh", "4i", 0, 0.5, 0.3267], ["Sn", "1b", 0, 0, 0.5], ["P", "2h", 0.5, 0.5, 0.2271]], "relaxed_in": "r²SCAN", "starting_structure": "a calculated one from the Alexandria database"}, "values": {"unscreened_plasma_energy_of_free_electrons_eV": 3.95, "least_unscreened_plasma_energy_over_polarisations_eV": 3.31, "polarisation_of_plasmon_and_onset": "along c", "lowest_plasmon_eV": 7.16, "interband_onset_eV": null, "reflectance_percent": {"450 nm": 52, "550 nm": 50, "633 nm": 48, "650 nm": 49}, "permittivity_at_633_nm": {"ε1": 4.2, "ε2": 17}, "dip_in_reflectance": {"wavelength_nm": 620, "reflectance_percent": 48}, "interband_ε2": {"0.5 eV": 27, "0.75 eV": 35, "1 eV": 28, "1.25 eV": 23, "1.5 eV": 20, "2 eV": 17, "3 eV": 12, "5 eV": 7.2}, "colour_CIELAB": {"L*": 76, "a*": -2, "b*": -1, "C*": 2}, "sunlight_absorbed_by_an_opaque_piece_percent": 45, "daylight_through_a_10_nm_film_percent": 24, "width_of_hyperbolic_range_eV": 0.0, "absorption_of_a_small_sphere_in_water_um2_per_um3": {"400 to 700 nm": 16, "700 to 1350 nm": 5.7}, "mean_interband_ε2_from_800_to_2500_nm": 27}, "ground_state": {"method": "r²SCAN", "program": "dft", "energy_above_hull_meV_per_atom": 71, "magnetic_order": "none"}, "notes_on_the_results": {"notes": ["The free electrons' plasma energy is 3.95 eV (3.3 across c and 5.0 along c). The plasmon is given for light polarised along c, where the crystal conducts best. That polarisation's ε₁ first rises through zero at 2.36 eV, but with an ε₂ of 11 that is too damped to count as a plasmon. The lowest zero that is sharp, or has little loss, is the plasmon at 7.16 eV. By axis, the lowest plasmons are: none under 8 eV (a zero at 0.57 eV is too damped) across c and 7.16 eV (a zero at 2.36 eV is too damped) along c.", "Up to 8 eV, the mean ε₂ of the transitions between bands has a local peak of 37 at 0.8 eV. For light polarised along c, the ε₂ of the transitions between bands is already over 1 at 0.3 eV, the lowest energy that is looked at, so no onset is given. A clear window, in which it stays under 1 just above the plasmon, is looked for only where the plasmon lies under 5 eV.", "At 633 nm, by axis, ε is 6.7 + 20i across c and −0.80 + 12i along c. Depending on the polarisation, it reflects 49% across c and 46% along c, a contrast of 3 points.", "The absorption of a small sphere of it in water has no strong, clear peak between 0.5 and 5 eV, but rises to 59 μm² per μm³ by 5 eV. The sphere's plasmon needs ε₁ near −3.5 and a small ε₂.", "From 0.58 eV to 2.36 eV, ε₁ is negative for one polarisation and positive for another, and that is the widest of several such stretches. But to count as hyperbolic it has to be larger in size than ε₂ in both, and no such range is 0.05 eV wide. Within that stretch it comes nearest at 0.75 eV, where ε is 16 + 29i across c and −35 + 60i along c."]}, "run_times": {"this_property": ["r²SCAN single point with independent-particle optics (9 atoms, 384 k-points, 192-point k-mesh for the optics, 148 bands, k·p interpolation between the k-points): 47 s on 4 vCPUs (AMD EPYC)."]}}